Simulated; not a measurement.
{"formula": "FeTiO3", "space_group": "R-3", "property": "how the gap and the moments change with volume and pressure", "method": {"name": "a calculation under pressure, starting from the crystal as relaxed in revPBE+D3", "program": "our DFT code", "run_in": "revPBE+D3", "as_run": ["Our DFT code calculated the response to pressure, in revPBE+D3."], "in_general": "The crystal is held at 2% less and more volume, or 1% if its gap is narrow, with its shape and atoms relaxed, in the ground state's own method and magnetic order. The gap is that method's own, and not a hybrid's. No slope counts where the two sides differ widely, as when another band edge or spin state takes over. Our DFT code or VASP gives each cell's forces, stress, moments and levels. Our DFT code relaxes the atoms, and our own scripts do so for VASP, whose stress they correct for its cutoff. They also choose the cells and take differences.", "caveats": ["The ground state's runs didn't search the filling of the open d or f shell, so a state of lower energy, perhaps with a gap, may have been missed."]}, "structure": {"cell": {"a": 5.061, "c": 13.942}, "sites": [["Fe", "6c", 0, 0, 0.1485], ["Ti", "6c", 0, 0, 0.352], ["O", "18f", 0.0155, 0.3631, 0.9201]], "relaxed_in": "revPBE+D3", "starting_structure": "a measured one from the Crystallography Open Database"}, "values": {"gap's_slope_with_the_logarithm_of_the_volume_in_eV": null, "gap's_slope_with_pressure_in_meV_per_GPa": null, "least_direct_gap's_slope_with_the_logarithm_of_the_volume_in_eV": null, "growth_of_the_moments_for_1%_more_volume_in_%": 0.0, "bulk_modulus_under_hydrostatic_pressure_in_GPa": 187}, "notes_on_the_results": {"notes": ["Our DFT code calculated the response to pressure, in revPBE+D3.", "Under pressure: with 2% less and more volume (steps of 0.02 in ln V), and the shape and atoms relaxed, in the same magnetic order, the pressure changes by +3.92 and −3.56 GPa, which is a bulk modulus of 187 GPa. Each 1% of volume changes a by 0.27% and c by 0.46%.", "The integral of the spin density's size, which is 0.81 μB per atom, changes by −0.01% when squeezed and by 0.00% when stretched, so d ln m/d ln V is 0.00. The net moment doesn't change."]}, "run_times": {"this_calculation": ["Our DFT code, revPBE+D3 relaxation in a fixed cell, 5 runs (10 atoms, 10×10×10 k-mesh, spin-polarised): from 21 s (3 steps) to 60 s (6 steps) on 16 vCPUs (AMD EPYC), summing to 3.1 min."]}}